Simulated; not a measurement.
{"formula": "CaCu3Ti4O12", "space_group": "Im-3", "property": "surface energy and band edges", "of": {"face": "(1 1 0)", "terminations": ["2 O, with O at 0.27 Å beneath it as cut", "2 O, with O at 0.93 Å beneath it as cut"]}, "method": {"name": "r²SCAN on a slab, with HSE06 for the band edges that are marked so", "program": "dft", "known_error": "Magnets with a gap are untested, and on ten faces of other crystals ionisation energies were on average 0.8 eV too low in r²SCAN and 0.4 eV off in HSE06, and up to 1.7 and 1.1 too low."}, "notes": ["The slab was started in the crystal's magnetic order, and no other was tried at the face.", "The band edges are the crystal's own, and leave out the face's states in the gap, which either side may hold.", "The moments are sizes, for each element's outermost atoms, however deep those lie. Each is within a sphere whose radius is about 0.4 of its atom's shortest bond, so a change in that bond at the face changes the value by that alone.", "The cut breaks 10.4 Ti–O (1.96 Å), 7.8 Ca–O (2.60 Å) and 2.6 Cu–O (1.96 Å) bonds per nm², besides 7.8 Cu–O (2.79 Å) contacts, for the two new faces together.", "The slab's two sides differ, so its energy and stress are their means, and any pair of numbers is in the order of the terminations.", "The slab's atoms weren't shaken in DFT, so any distortion that orders the orbitals at the face may have been missed. In our tests with a U on six faces whose ions have a choice of orbitals, shaking lowered two surface energies, by 12 and 23%.", "The slab is bare and stoichiometric. A learned potential (PET-OMat) chose its cut and starting positions, from which r²SCAN relaxed it, with its middle held. A reconstruction may have been missed.", "The remaining notes are on the crystal's structure and ground state.", "r²SCAN can choose the wrong magnetic order, or give one to a crystal that really has none."], "caution": "The crystal's structure or ground state is in some doubt; see the notes after the results.", "structure": {"cell": {"a": 7.387}, "sites": [["Ca", "2a", 0, 0, 0], ["Cu", "6b", 0, 0.5, 0.5], ["Ti", "8c", 0.25, 0.25, 0.25], ["O", "24g", 0, 0.1777, 0.3032]], "relaxed_in": "r²SCAN", "starting_structure": "a measured one from the Crystallography Open Database", "slab": {"atoms": 120, "thickness_A": 15.7, "surface_cell": {"a": 7.39, "b": 10.45, "gamma": 90.0}}}, "values": {"mean_surface_energy_J_per_m2": 1.25, "ionisation_energy_eV": [6.33, 6.35], "electron_affinity_eV": [5.1, 5.12], "ionisation_energy_hse06_eV": [7.46, 7.39], "electron_affinity_hse06_eV": [4.23, 4.16], "filled_surface_states_above_valence_top_eV": 0.29, "empty_surface_states_below_conduction_bottom_eV": 0.3, "mean_tensile_surface_stress_averaged_over_directions_N_per_m": 1.5, "outer_atoms_move_out_from_slab_middle_A": [{"O": -0.08}, {"O": -0.18}], "moment_within_spheres_of_topmost_atoms_μB": [{"Cu": 0.64}, {"Cu": 0.61}], "their_moment_within_spheres_in_the_crystal_μB": [{"Cu": 0.64}, {"Cu": 0.64}]}, "ground_state": {"method": "r²SCAN", "program": "dft", "energy_above_hull_meV_per_atom": 11, "magnetic_order": "antiferromagnetic"}, "notes_on_the_results": {"notes": ["The remaining notes are on the crystal's structure and ground state.", "Without a U, the gap in r²SCAN of a compound with moments on an open d shell can be several times too narrow."]}, "run_times": {"this_property": ["The learned potential PET-OMat, first guess at the structure, which DFT may not use (40 atoms): 13 s on 4 vCPUs (Intel Xeon).", "The learned potential PET-OMat, screening and relaxations of candidate slabs, 6 runs: from 10 s (at most 96 atoms) to 6.6 min (at most 200 atoms, 1 face) on 16 vCPUs, summing to 17 min.", "r²SCAN single point, 14 runs (spin-polarised): from 73 s (80 atoms, 6 k-points, cell with vacuum) to 22 min (240 atoms, 4 k-points, cell with vacuum) on 16 vCPUs (AMD EPYC), summing to 1.7 h.", "r²SCAN single point, 4 runs (40 atoms, spin-polarised): from 45 s (33 k-points) to 72 s (32 k-points) on 4 vCPUs (AMD EPYC), summing to 3.7 min.", "r²SCAN single point, 4 runs (spin-polarised, cell with vacuum): from 37 min (240 atoms, 30 k-points) to 85 min (320 atoms, 24 k-points) on 32 vCPUs (Intel Xeon), summing to 3.5 h.", "r²SCAN single point, 3 runs (40 atoms, spin-polarised): from 2.9 min (108 k-points) to 7.0 min (576 k-points) on 4 vCPUs (Intel Xeon), summing to 14 min.", "r²SCAN relaxation in a fixed cell, 3 runs (spin-polarised, cell with vacuum): from 1.9 min (80 atoms, 6 k-points, 6 steps) to 8.9 min (160 atoms, 4 k-points, 8 steps) on 16 vCPUs (AMD EPYC), summing to 14 min.", "r²SCAN relaxation in a fixed cell, 2 runs (240 atoms, spin-polarised, cell with vacuum, 8 steps): 13 min (6 k-points) and 29 min (12 k-points) on 32 vCPUs (AMD EPYC).", "r²SCAN single point with band energies (120 atoms, 12 k-points, bands at 14 k-points, spin-polarised, cell with vacuum): 5.0 min on 16 vCPUs (AMD EPYC).", "r²SCAN single point with band energies (40 atoms, 3×3×3 k-mesh, bands at 1 k-point, spin-polarised): 26 s on 4 vCPUs (AMD EPYC).", "r²SCAN single point with band energies (240 atoms, 30 k-points, bands at 14 k-points, spin-polarised, cell with vacuum): 72 min on 32 vCPUs (Intel Xeon).", "HSE06 single point with band energies (40 atoms, 3×3×3 k-mesh, bands at 3 k-points, spin-polarised): 43 s on 32 vCPUs (AMD EPYC).", "HSE06 single point (80 atoms, 6 k-points, spin-polarised, cell with vacuum): 12 min on 16 vCPUs (AMD EPYC).", "Together these used 215 vCPU-hours.", "These runs were for 6 cuts of its faces together."]}}